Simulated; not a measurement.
{"formula": "La2CoGa4Sn2", "space_group": "I4/mmm", "property": "orbital make-up of the electronic states", "method": {"name": "r²SCAN, with Löwdin's projections of the states", "program": "our DFT code", "known_error": "In our tests on 61 crystals, our DFT code and VASP agreed within 0.05 eV on a centre and 1 point on a share nine times in ten, but another choice of orbitals often changes a share by 10 to 60% of itself, and typically moves a centre by 0.1 eV, or by 0.3 for an early metal's d and 0.7 for a metal's p."}, "notes": ["Our DFT code projects the states on free atoms' orbitals, made orthogonal by Löwdin's method, and our own script averages over energy, so counts and shares are approximate.", "A shell's centre is the mean energy of the middle 80% of its filled states, over all its element's atoms, and its marks are the means around their 10% and 90% points. Its count includes its share of the bonds, so a formally empty shell has one too.", "Energies are from the Fermi level, and states are counted down to −12 eV, or −17 for La 5d, Ga 4s, Ga 4p, Sn 5s and Sn 5p. A shell may have gaps between its marks, so its centre is a mean and needn't be a level. Weight in a distant band can pull a mark far out, and the centre too.", "Densities of states are of both spins, and are converged to about 5%, except beside narrow peaks and in dips. Those at the Fermi level are averaged over about 0.1 eV, so beside a steep edge they take in its tail.", "The rest of the states lies in shells that aren't named, such as most elements' outer s, or in no orbital, as between the atoms. Most metals' empty p shells aren't projected on, so their neighbours' counts and shares take in part of that weight.", "The d shell of La is wide enough to take in part of the neighbours' states, so its weight in the filled states and at the Fermi level can be too high.", "The f shell of La is empty in the free atom, so its count is mixed in from other states, and its weight in the filled states and at the Fermi level depends much on the projection.", "These states are calculated without spin–orbit coupling, which would split Sn 5p.", "The remaining notes are on the crystal's structure and ground state.", "r²SCAN puts the magnetic metals Cr, Fe and Co too low in energy beside many of their compounds, so one that has been made can seem unstable, most of all where that element is among its competing phases."], "caution": "The crystal's structure or ground state is in some doubt; see the notes after the results.", "structure": {"cell": {"a": 6.515, "c": 9.132}, "sites": [["La", "4d", 0, 0.5, 0.25], ["Co", "2a", 0, 0, 0], ["Ga", "8h", 0.2715, 0.2715, 0], ["Sn", "4e", 0, 0, 0.2839]], "relaxed_in": "r²SCAN", "starting_structure": "a calculated one from the Alexandria database"}, "values": {"filled_shells": {"La 5d": {"electrons_per_atom": 2.4, "centre_eV": -2.79, "lower_mark_eV": -7.0, "upper_mark_eV": -0.5}, "La 4f": {"electrons_per_atom": 0.2, "centre_eV": -1.51, "lower_mark_eV": -4.8, "upper_mark_eV": -0.2}, "Co 3d": {"electrons_per_atom": 7.9, "centre_eV": -1.92, "lower_mark_eV": -3.2, "upper_mark_eV": -0.6}, "Ga 4s": {"electrons_per_atom": 1.2, "centre_eV": -6.05, "lower_mark_eV": -9.1, "upper_mark_eV": -2.5}, "Ga 4p": {"electrons_per_atom": 1.9, "centre_eV": -3.02, "lower_mark_eV": -7.9, "upper_mark_eV": -0.8}, "Sn 5s": {"electrons_per_atom": 1.3, "centre_eV": -7.6, "lower_mark_eV": -10.0, "upper_mark_eV": -4.0}, "Sn 5p": {"electrons_per_atom": 2.5, "centre_eV": -3.19, "lower_mark_eV": -7.1, "upper_mark_eV": -1.1}}, "states_at_the_fermi_level_per_eV_per_atom": 0.39, "mean_states_per_eV_per_atom_in_ranges_from_the_fermi_level": {"−1.5 to 0 eV": 0.55, "−0.3 to 0 eV": 0.36, "0 to 0.3 eV": 0.41, "0 to 1.5 eV": 0.59}, "shares_at_the_fermi_level_percent": {"La 5d": 25, "Co 3d": 23, "Ga 4p": 22, "Sn 5p": 11, "La 4f": 7, "Ga 4s": 7, "Sn 5s": 2, "the rest": 3}, "states_at_the_fermi_level_per_eV_per_atom_of_its_element": {"La 5d": 0.44, "La 4f": 0.12, "Co 3d": 0.81, "Ga 4s": 0.058, "Ga 4p": 0.2, "Sn 5s": 0.033, "Sn 5p": 0.2}}, "ground_state": {"method": "r²SCAN", "program": "our DFT code", "energy_above_hull_meV_per_atom": 113, "magnetic_order": "antiferromagnetic"}, "notes_on_the_results": {"notes": ["Within 1.5 eV of the Fermi level the density of states, per eV and atom and averaged over about 0.1 eV, is highest (0.80) at the lower end of that range. Within 1.5 eV of the Fermi level it is lowest (0.35) at −0.25 eV.", "The remaining notes are on the crystal's structure and ground state.", "Only some starts reach its moments, and DFT often gives such a metal moments that the real one lacks, so this one's may not be real."]}, "run_times": {"this_property": ["Our DFT code, r²SCAN single point with density of states (18 atoms, 144 k-points, 700-point k-mesh for the density of states, spin-polarised): 3.2 min on 16 vCPUs (Intel Xeon)."]}}